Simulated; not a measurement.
{"formula": "Cs2PbThS4", "space_group": "P2/m", "property": "relaxed structure and formation energy", "method": {"name": "r²SCAN+rVV10", "program": "our DFT code"}, "notes": ["A learned potential took the relaxation's first steps, and DFT finished it. No distortion of lower symmetry was looked for, except any that an order of spins or orbitals brings, so the crystal may be unstable against one.", "The values with spin–orbit coupling rest on a further run, with no atom moved. All the others leave it out. In our tests on ThN and ThTe, the coupling raised the formation energy by 0.01 eV per atom in our DFT code, but by 0.06 and 0.03 in VASP.", "The hull is built from a list of measured and predicted phases of these elements, in the same method. Most of those were relaxed by a learned potential and then loosely by DFT, which in a few left the potential's cell as it was.", "In our tests the cohesive energies of Th to Cm missed by up to 1 eV per atom.", "Without spin–orbit coupling, which lowers free atoms of Tl, Pb, Bi and Po, the cohesive energy is too high.", "A label such as Cs1 counts that element's sites, in the structure's order.", "The formation energy is relative to bcc Cs, fcc Pb, fcc Th and orthorhombic S₈.", "Our list of phases has no other structure of this formula, so none was compared.", "Thorium has no stable isotope, so this crystal is radioactive."], "caution": "Some of these results are doubtful; see the notes after them.", "structure": {"cell": {"a": 7.428, "b": 4.267, "c": 8.355, "beta": 106.88}, "sites": [["Cs", "1a", 0, 0, 0], ["Cs", "1e", 0.5, 0.5, 0], ["Pb", "1f", 0, 0.5, 0.5], ["Th", "1g", 0.5, 0, 0.5], ["S", "2m", 0.253, 0, 0.6912], ["S", "2n", 0.287, 0.5, 0.312]], "relaxed_in": "r²SCAN+rVV10", "before_relaxation": {"source": "a calculated one from the Alexandria database", "space_group": "P2/m", "cell": {"a": 7.519, "b": 4.322, "c": 8.407, "beta": 107.03}, "sites": [["Cs", "1a", 0, 0, 0], ["Cs", "1e", 0.5, 0.5, 0], ["Pb", "1f", 0, 0.5, 0.5], ["Th", "1g", 0.5, 0, 0.5], ["S", "2m", 0.2551, 0, 0.6896], ["S", "2n", 0.2897, 0.5, 0.3142]]}}, "values": {"formation_energy_eV_per_atom": -1.642, "energy_above_hull_meV_per_atom": 0, "cohesive_energy_eV_per_atom": 4.56, "band_gap_eV": 1.99, "gap_is_direct": false, "least_direct_gap_eV": 2.35, "density_g_per_cm3": 5.46, "volume_Å3_per_atom": 31.68, "magnetic_order": "none", "formation_energy_with_spin_orbit_eV_per_atom": -1.609, "band_gap_with_spin_orbit_eV": 1.96, "least_direct_gap_with_spin_orbit_eV": 2.33, "dimensions_of_bonding": 3, "is_polar": false, "nearest_neighbours_Å": {"Th–S": 2.76, "Pb–S": 2.98, "Cs–S": 3.42}, "neighbours": {"Cs1": "6 S (4 at 3.56 and 2 at 3.61 Å) [CsS₆ octahedron, angles 74 to 106°]", "Cs2": "6 S (2 at 3.42 and 4 at 3.44 Å)", "Pb": "6 S (4 at 2.98 and 2 at 2.99 Å) [PbS₆ octahedron, angles 81 to 99°]", "Th": "6 S (2 at 2.76 and 4 at 2.84 Å) [ThS₆ octahedron, angles 83 to 97°]", "S1": "1 Th at 2.76 Å, 2 Pb at 2.98 Å and 3 Cs (2 at 3.44 and 1 at 3.61 Å)", "S2": "2 Th at 2.84 Å, 1 Pb at 2.99 Å and 3 Cs (1 at 3.42 and 2 at 3.56 Å)"}, "lowest_mixture_of_other_formulas": [{"formula": "Cs2ThS3", "space_group": "C2/m", "share_of_atoms": 0.75, "formation_energy_eV_per_atom": -1.94, "structure_is_by_analogy": true}, {"formula": "PbS", "space_group": "Fm-3m", "share_of_atoms": 0.25, "formation_energy_eV_per_atom": -0.671, "structure_is_from": "the Materials Project"}], "energy_above_that_mixture_meV_per_atom": -19}, "notes_on_the_results": {"notes": ["Through its 6 S, Pb shares edges with 2 Pb and 4 Th. Through its 6 S, Th shares edges with 4 Pb and 2 Th. That count leaves out Cs.", "No moments survive from a start with parallel spins.", "The band gap is indirect, from the zone-boundary point k = (0.5, 0, 0) to Γ. The least direct gap lies at the zone-boundary point k = (0.5, 0, −0.5). Here k is in the reciprocal axes of the conventional cell.", "Spin–orbit coupling narrows the gap in r²SCAN+rVV10 little, if at all. In our tests on such compounds of Pb, Bi or Po, that gap was typically 20 to 30% narrower than HSE06's, which may itself be too wide."], "on_the_method": {"known_error": "On compounds with a large volume per atom in our tests, it missed measured formation enthalpies by 0.06 eV per atom and volumes by 1.7% on average. Its competing phases and elements may have used any of our builds. Put on one zero, their energies agreed within 0.13 meV per atom in nine of ten, but about one magnetic run in fifty ended in another state."}}, "run_times": {"relaxation_and_ground_state": ["The learned potential PET-MAD, first guess at the structure, which DFT may not use (8 atoms): 16 s on 4 vCPUs (AMD EPYC).", "Our DFT code, r²SCAN+rVV10 single point, 2 runs (8 atoms): 10 s (32 k-points) and 12 s (36 k-points, spin-polarised) on 4 vCPUs (Intel Xeon).", "Our DFT code, r²SCAN+rVV10 relaxation (8 atoms, 36 k-points, 6 steps): 21 s on 4 vCPUs (Intel Xeon).", "Our DFT code, r²SCAN+rVV10 relaxation (8 atoms, 160 k-points, 4 steps): 18 s on 16 vCPUs (Intel Xeon).", "Our DFT code, r²SCAN+rVV10 single point with band energies (8 atoms, 36 k-points, bands at 100 k-points): 4 s on 16 vCPUs (Intel Xeon).", "Our DFT code, r²SCAN+rVV10 single point with band energies (8 atoms, 36 k-points, bands at 35 k-points): 16 s on 4 vCPUs (Intel Xeon).", "Our DFT code, r²SCAN+rVV10+SOC single point with band energies (8 atoms, 32 k-points, bands at 13 k-points): 11 s on 16 vCPUs (Intel Xeon).", "Together these used 14 vCPU-minutes."]}}